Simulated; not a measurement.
{"formula": "Cr2Ir3Zn", "space_group": "P4/mmm", "property": "orbital make-up of the electronic states", "method": {"name": "r²SCAN, with Löwdin's projections of the states", "program": "our DFT code", "known_error": "In our tests on 61 crystals, our DFT code and VASP agreed within 0.05 eV on a centre and 1 point on a share nine times in ten, but another choice of orbitals often changes a share by 10 to 60% of itself, and typically moves a centre by 0.1 eV, or by 0.3 for an early metal's d and 0.7 for a metal's p."}, "notes": ["Our DFT code projects the states on free atoms' orbitals, made orthogonal by Löwdin's method, and our own script averages over energy, so counts and shares are approximate.", "A shell's centre is the mean energy of the middle 80% of its filled states, over all its element's atoms, and its marks are the means around their 10% and 90% points. Its count includes its share of the bonds, so a formally empty shell has one too.", "In our tests against measurement (in arXiv:1505.05245 and arXiv:2007.11150), r²SCAN put the d states of Zn and Cd 1.6 to 3.2 eV too high.", "Energies are from the Fermi level, and states are counted down to −12 eV, or −17 for Cr 3d and Zn 3d. A shell may have gaps between its marks, so its centre is a mean and needn't be a level. Weight in a distant band can pull a mark far out, and the centre too.", "Densities of states are of both spins, and are converged to about 5%, except beside narrow peaks and in dips. Those at the Fermi level are averaged over about 0.1 eV, so beside a steep edge they take in its tail.", "The rest of the states lies in shells that aren't named, such as most elements' outer s, or in no orbital, as between the atoms. Most metals' empty p shells aren't projected on, so their neighbours' counts and shares take in part of that weight.", "These states are calculated without spin–orbit coupling, which would split Ir 5d.", "The remaining notes are on the crystal's structure and ground state.", "r²SCAN puts the magnetic metals Cr, Fe and Co too low in energy beside many of their compounds, so one that has been made can seem unstable, most of all where that element is among its competing phases.", "r²SCAN can give a metal moments that are too large, or that the real one lacks, and can choose the wrong order."], "values": {"filled_shells": {"Cr 3d": {"electrons_per_atom": 4.9, "centre_eV": -2.14, "lower_mark_eV": -4.8, "upper_mark_eV": -0.4}, "Ir 5d": {"electrons_per_atom": 8.1, "centre_eV": -3.06, "lower_mark_eV": -5.4, "upper_mark_eV": -0.8}, "Zn 3d": {"electrons_per_atom": 9.9, "centre_eV": -7.26, "lower_mark_eV": -7.7, "upper_mark_eV": -6.0}}, "states_at_the_fermi_level_per_eV_per_atom": 0.74, "mean_states_per_eV_per_atom_in_ranges_from_the_fermi_level": {"−1.5 to 0 eV": 1.18, "−0.3 to 0 eV": 0.88, "0 to 0.3 eV": 0.58, "0 to 1.5 eV": 0.54}, "shares_at_the_fermi_level_percent": {"Ir 5d": 45, "Cr 3d": 38, "the rest": 17}, "states_at_the_fermi_level_per_eV_per_atom_of_its_element": {"Cr 3d": 0.84, "Ir 5d": 0.65, "Zn 3d": 0.016}}, "structure": {"cell": {"a": 2.754, "c": 10.744}, "sites": [["Cr", "2g", 0, 0, 0.1701], ["Ir", "1c", 0.5, 0.5, 0], ["Ir", "2h", 0.5, 0.5, 0.3301], ["Zn", "1b", 0, 0, 0.5]], "relaxed_in": "r²SCAN", "starting_structure": "a calculated one from the Alexandria database"}, "ground_state": {"method": "r²SCAN", "program": "our DFT code", "energy_above_hull_meV_per_atom": 18, "magnetic_order": "antiferromagnetic"}, "notes_on_the_results": {"notes": ["Within 1.5 eV of the Fermi level the density of states, per eV and atom and averaged over about 0.1 eV, is highest (1.40) at −0.50 eV. Within 1.5 eV of the Fermi level it is lowest (0.41) at +0.60 eV."]}, "run_times": {"this_property": ["Our DFT code, r²SCAN single point with density of states (12 atoms, 9×9×9 k-mesh, 17×17×17 k-mesh for the density of states, spin-polarised): 65 s on 16 vCPUs (AMD EPYC)."]}}